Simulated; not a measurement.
{"formula": "Rb2GeOSeS", "space_group": "C2/m", "property": "band gap", "method": {"name": "HSE06, without phonons or spin–orbit coupling, but for the values that name the coupling", "program": "dft", "known_error": "In our tests on 150 semiconductors to which it gave 1 to 4 eV, HSE06 missed the measured gap by 0.3 eV on average, and was up to about 1 eV too narrow in ionic ones."}, "notes": ["In our tests on 16 gaps under 4 eV, HSE06 with the coupling was 0.2 eV narrower than measured on average, and it can be 1 eV narrower in an ionic crystal.", "Coordinates of k are in the reciprocal axes of the conventional cell."], "values": {"band_gap_eV": 3.62, "gap_type": "indirect", "valence_top_at": "zone-boundary point k = (1, 0, −0.5)", "conduction_bottom_at": "Γ", "least_direct_gap_eV": 3.67, "least_direct_gap_at": "Γ", "band_gap_with_spin_orbit_eV": 3.57}, "structure": {"cell": {"a": 14.156, "b": 6.716, "c": 9.652, "beta": 131.14}, "sites": [["Rb", "4i", 0.068, 0, 0.3002], ["Rb", "4i", 0.3201, 0, 0.2101], ["Ge", "4i", 0.3897, 0, 0.8289], ["O", "4g", 0, 0.3097, 0], ["Se", "4i", 0.2021, 0, 0.7636], ["S", "4i", 0.3829, 0, 0.5999]], "relaxed_in": "r²SCAN+rVV10", "starting_structure": "a calculated one from the Open Quantum Materials Database"}, "ground_state": {"method": "r²SCAN+rVV10", "program": "dft", "energy_above_hull_meV_per_atom": 25, "band_gap_eV": 2.95, "magnetic_order": "none"}, "notes_on_the_results": {"notes": ["The gap with spin–orbit coupling is HSE06's, less the 0.05 eV that the coupling takes from the gap in r²SCAN on this structure."]}, "run_times": {"this_property": ["HSE06 single point with band energies (12 atoms, 36 k-points, bands at 5 k-points): 27 s on 16 vCPUs (AMD EPYC).", "r²SCAN single point, 2 runs (12 atoms): 13 s (36 k-points) and 31 s (135 k-points) on 4 vCPUs (Intel Xeon).", "r²SCAN single point with band energies (12 atoms, 36 k-points, bands at 67 k-points): 6 s on 16 vCPUs (AMD EPYC).", "r²SCAN single point with band energies (12 atoms, 36 k-points, bands at 21 k-points): 16 s on 4 vCPUs (Intel Xeon).", "r²SCAN+SOC single point with band energies (12 atoms, 36 k-points, with a search for the band edges over many further k-points): 9 s on 16 vCPUs (AMD EPYC).", "Together these used 15 vCPU-minutes.", "Of these, the runs added for a study of the band edges with spin–orbit coupling (methods run: r²SCAN, r²SCAN+SOC) used 8.0 vCPU-minutes.", "A calculation may also rest on runs that weren't added for it."]}}